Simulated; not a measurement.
{"layers_of": "CO", "formula": "CO", "series": "Only the coverage changes.", "face": "tetragonal MoSi₂(110)", "about": "Part of a network of reactions for the thermal atomic layer deposition of MoSi2 on itself. The slab was cut from the crystal at rev-vdW-DF2's lattice (a = 3.215, c = 7.867 Å), and is 6.8 Å thick, with its lowest 50% of atoms held and Mo and Si outermost. In rev-vdW-DF2 its surface energy is 8% above that of the lowest face that was tried, (112), at chemical potentials midway between those of the film's equilibria with its two neighbouring solids. In rev-vdW-DF2's tests of this slab with Cl, CO and an adatom, a finer k-mesh than the energies' moved an energy of adsorption by up to 0.005 eV (0.2%), a wider cell (where the site was the same) by 0.007 eV (0.3%), and more held layers by 0.04 eV (2.1%), where the percentages are of those energies' mean size. The film is taken to be this form of the crystal, though it may grow in another, or be amorphous.", "method": "Plane-wave PAW DFT in our DFT code. rev-vdW-DF2 made the structures and vibrations, from starts that learned potentials proposed, and r²SCAN+rVV10, optB88-vdW and RPBE are single points on those structures. optB88-vdW is close kin to rev-vdW-DF2, so their agreement shows little. RPBE has no dispersion, so it binds large fragments too weakly, to the slab and to each other. A star marks what is adsorbed. Energies are electronic, with no zero-point energy unless they say so. PET-MAD ran with D3 dispersion. The slab is Mo28Si56, with its lowest 42 atoms held, in a cell of 1.25 nm² by 22.5 Å, with a dipole correction. Its k-mesh is 2×2 shifted for structures and 3×3 for energies, which are extrapolated from a Gaussian smearing of 0.2 eV. Each energy had a search for lower electronic states. rev-vdW-DF2's also tested for a magnet, and the other methods have spin only where it found one. Each layer is the lowest that was found with every copy whole and touching the slab, and with no atom of the slab over about 1.8 Å from its site. It has to repeat with the cell, so an order that doesn't fit is missed. Copies may not come within bonding distance, of about 1.25 single bonds, except by metal, Si or B atoms, or as bare P. Nothing here tests a layer against breaking up, or against a compound of the film.", "known_errors": ["Against 9 binding energies of H, O and small molecules on Ru, Rh and Ir, derived from measurements, the mean absolute error was 0.33 eV (29% of the mean size) in rev-vdW-DF2, 0.49 (43%) in r²SCAN+rVV10, 0.33 (29%) in optB88-vdW and 0.29 (25%) in RPBE. In rev-vdW-DF2, all of them were too strong. RPBE's error is mostly that of NH₃ and two alkanes, which it binds too weakly or not at all. In rev-vdW-DF2, 7 differences between them of over 0.2 eV (0.61 on average) were 25% off, and 100% had the right sign. So rev-vdW-DF2 missed our pass mark (0.2 eV and 25%, with differences under 50% off and 85% right in sign). Trends between faces are barely tested. No measured case had a halogen, a precursor or a large ligand, or was on Mo or a compound.", "Against the 7 densest layers seen in vacuum on Ru and Rh, the mean absolute error was 0.10 of a layer (17% of the mean size) in rev-vdW-DF2, 0.14 (23%) in r²SCAN+rVV10, 0.10 (17%) in optB88-vdW and 0.08 (14%) in RPBE. Ours end where one more molecule binds by under 30 kT, partly at assumed temperatures, and Cl's and Br's were 56% and 31% too dense in rev-vdW-DF2, though slow sticking may limit the measured ones. Against 2 measured falls of binding with coverage on Ru, the mean absolute error was 0.18 eV (41% of the mean size) in rev-vdW-DF2, 0.15 (34%) in r²SCAN+rVV10, 0.18 (40%) in optB88-vdW and 0.07 (16%) in RPBE. So rev-vdW-DF2 met our pass mark (20% in the layers, and 0.2 eV and 50% in the falls). No measured case was of a large ligand, or on Mo or a compound.", "For 42 random fragments and faces, a search twice as long from another seed differed by 0.010 eV a copy on average over 216 counts (4% of their mean change with coverage), and 0.24 at worst, where no atom of the slab had moved by over 0.8 Å. Where one had, it was 0.037 eV a copy on average over 69 counts (11% of their mean change with coverage), and 0.23 at worst.", "In 54 random cases with no spin in the narrower cells, VASP's r²SCAN+rVV10 gave the changes in a copy's mean energy with coverage within 0.011 eV of this program's on average (2.4% of their mean size), and 0.05 eV at worst."], "search": "At each count the learned potential PET-MAD began 64 to 112 relaxations, of ordered and random arrangements and of changes to the lowest. Another learned potential also ranked the lowest, with short anneals. DFT relaxed up to 4 of each count, and a lower one may exist.", "reaction": "CO(g) → CO*", "how_to_read": "A further copy's energy is the mean for those added since the row before. Structures have z from the clean slab's highest atom. Only the last listed copy vibrates, with everything else still, and it needn't be a typical one.", "clean_face_in_rev-vdW-DF2": {"sides_Å": [[12.02, 0.0], [-6.0, 10.42]], "repeats_of_its_smallest_cell": 7, "work_function_eV": 4.45, "highest_atoms_Å": "Si -1.30 7.20 -2.26; Si -4.73 10.17 -2.26; Si 2.13 4.22 -2.26; Si 2.99 8.68 -2.26; Si 5.56 1.24 -2.26; Si 6.42 5.71 -2.26; Si 9.86 2.73 -2.26; Si 0.45 9.17 -2.26; Si 3.02 1.73 -2.26; Si 3.88 6.20 -2.26; Si 10.75 0.25 -2.26; Si 7.31 3.22 -2.26; Si -3.84 7.69 -2.26; Si -0.41 4.71 -2.26; Mo -2.14 9.67 -2.31; Mo 0.43 2.23 -2.31; Mo 1.29 6.70 -2.31; Mo 8.16 0.74 -2.31; Mo 4.72 3.72 -2.31; Mo 5.58 8.19 -2.31; Mo -3.00 5.21 -2.31; Si -0.90 9.43 0.00; Si 1.68 1.99 0.00; Si 2.54 6.45 0.00; Si 9.40 0.50 0.00; Si 5.97 3.48 0.00; Si 6.83 7.94 0.00; Si -1.76 4.97 0.00; Si 0.04 6.94 0.00; Si -3.39 9.92 0.00; Si 3.48 3.96 0.00; Si 4.34 8.43 0.00; Si 6.91 0.99 0.00; Si 7.77 5.45 0.00; Si -0.82 2.48 0.00; Mo -2.57 7.44 -0.11; Mo 0.00 0.00 -0.11; Mo 0.86 4.46 -0.11; Mo 1.72 8.93 -0.11; Mo 4.29 1.49 -0.11; Mo 5.15 5.95 -0.11; Mo 8.59 2.98 -0.11"}, "layers": [{"copies": 1, "per_nm²": 0.8, "each_further_copy_eV": {"rev-vdW-DF2": -2.03, "r²SCAN+rVV10": -2.08, "optB88-vdW": -1.99, "RPBE": -1.62, "range": "0.46 eV, 24% of their mean size (0.09 eV without RPBE)", "signs": "agree"}, "in_rev-vdW-DF2": {"copies_by_their_bonds": {"C to 1 Mo": 1}, "bonds_to_the_slab_Å": {"C–Mo": "2.02"}, "mean_bader_charge_e": -0.36, "work_function_eV": 4.74, "largest_move_of_a_slab_atom_Å": 0.05, "the_last_copy's_wavenumbers_cm-1": "49 54 385 405 429 1932", "structure_Å": "C 0.00 -0.01 1.96; O 0.01 -0.01 3.12"}}, {"copies": 3, "per_nm²": 2.4, "each_further_copy_eV": {"rev-vdW-DF2": -2.05, "r²SCAN+rVV10": -2.12, "optB88-vdW": -2.01, "RPBE": -1.64, "range": "0.48 eV, 25% of their mean size (0.11 eV without RPBE)", "signs": "agree"}, "mean_of_all_copies_eV": {"rev-vdW-DF2": -2.04, "r²SCAN+rVV10": -2.11, "optB88-vdW": -2.01, "RPBE": -1.63}, "in_rev-vdW-DF2": {"copies_by_their_bonds": {"C to 1 Mo": 3}, "bonds_to_the_slab_Å": {"C–Mo": "2.02"}, "to_the_nearest_other_copy_Å": "4.40 to 4.53", "mean_bader_charge_e": -0.34, "work_function_eV": 5.21, "largest_move_of_a_slab_atom_Å": 0.06, "the_last_copy's_wavenumbers_cm-1": "48 53 385 405 425 1943", "structure_Å": "C 1.70 8.87 1.97; O 1.69 8.84 3.13; C 4.29 1.49 1.97; O 4.30 1.49 3.13; C 0.89 4.50 1.97; O 0.91 4.51 3.13"}}, {"copies": 7, "per_nm²": 5.6, "each_further_copy_eV": {"rev-vdW-DF2": -2.1, "r²SCAN+rVV10": -2.16, "optB88-vdW": -2.07, "RPBE": -1.67, "range": "0.49 eV, 25% of their mean size (0.09 eV without RPBE)", "signs": "agree"}, "mean_of_all_copies_eV": {"rev-vdW-DF2": -2.08, "r²SCAN+rVV10": -2.14, "optB88-vdW": -2.04, "RPBE": -1.66}, "in_rev-vdW-DF2": {"copies_by_their_bonds": {"C to 1 Mo": 7}, "bonds_to_the_slab_Å": {"C–Mo": "2.02"}, "to_the_nearest_other_copy_Å": "4.53 to 4.54", "mean_bader_charge_e": -0.32, "work_function_eV": 5.86, "largest_move_of_a_slab_atom_Å": 0.06, "the_last_copy's_wavenumbers_cm-1": "52 54 388 413 434 1957", "structure_Å": "C 0.86 4.47 1.97; O 0.86 4.47 3.13; C 1.72 8.92 1.97; O 1.72 8.92 3.13; C 4.29 1.48 1.97; O 4.29 1.48 3.13; C 8.59 2.98 1.97; O 8.59 2.98 3.13; C 0.00 -0.01 1.97; O 0.00 -0.01 3.13; C -2.57 7.44 1.97; O -2.57 7.45 3.13; C 5.15 5.96 1.97; O 5.15 5.96 3.13"}}, {"copies": 8, "per_nm²": 6.4, "each_further_copy_eV": {"rev-vdW-DF2": -0.61, "r²SCAN+rVV10": -0.66, "optB88-vdW": -0.6, "RPBE": -0.07, "range": "0.59 eV, 122% of their mean size (0.06 eV without RPBE)", "signs": "agree"}, "mean_of_all_copies_eV": {"rev-vdW-DF2": -1.89, "r²SCAN+rVV10": -1.95, "optB88-vdW": -1.86, "RPBE": -1.46}, "in_rev-vdW-DF2": {"copies_by_their_bonds": {"C to 1 Mo": 7, "C to 1 Si": 1}, "bonds_to_the_slab_Å": {"C–Mo": "2.02", "C–Si": "1.87"}, "to_the_nearest_other_copy_Å": "2.96 to 4.12", "mean_bader_charge_e": -0.35, "work_function_eV": 5.86, "largest_move_of_a_slab_atom_Å": 0.22, "the_last_copy_is_bonded": "C to 1 Mo", "the_last_copy's_wavenumbers_cm-1": "52 55 387 412 434 1961", "structure_Å": "C 5.15 5.92 1.97; O 5.14 5.92 3.12; C 1.72 8.93 1.97; O 1.70 8.93 3.12; C 11.69 0.05 1.96; O 11.48 0.08 3.10; C 4.50 1.79 1.95; O 4.62 1.95 3.09; C -3.43 9.92 2.09; O -3.39 9.91 3.23; C -2.48 7.09 1.95; O -2.41 6.89 3.09; C 0.85 4.43 1.97; O 0.86 4.39 3.12; C 8.60 3.03 1.97; O 8.61 3.06 3.13"}}, {"copies": 10, "per_nm²": 8.0, "each_further_copy_eV": {"rev-vdW-DF2": -0.4, "r²SCAN+rVV10": -0.39, "optB88-vdW": -0.37, "RPBE": 0.24, "range": "0.64 eV, 183% of their mean size (0.03 eV without RPBE)", "signs": "differ, but only by RPBE's"}, "mean_of_all_copies_eV": {"rev-vdW-DF2": -1.59, "r²SCAN+rVV10": -1.64, "optB88-vdW": -1.56, "RPBE": -1.12}, "in_rev-vdW-DF2": {"copies_by_their_bonds": {"C to 1 Mo": 8, "C to 1 Si": 2}, "bonds_to_the_slab_Å": {"C–Mo": "2.01 to 2.03", "C–Si": "1.88 to 1.89"}, "to_the_nearest_other_copy_Å": "2.36 to 3.88", "mean_bader_charge_e": -0.37, "work_function_eV": 5.67, "largest_move_of_a_slab_atom_Å": 0.23, "the_last_copy_is_bonded": "C to 1 Si", "the_last_copy's_wavenumbers_cm-1": "95 98 317 383 395 2000", "structure_Å": "C 8.92 3.02 1.96; O 9.14 3.00 3.09; C 1.49 8.59 1.96; O 1.34 8.39 3.09; C 0.22 0.32 1.95; O 0.35 0.49 3.08; C 4.36 8.46 2.08; O 4.46 8.44 3.22; C -3.03 6.37 1.75; O -3.26 5.98 2.83; C 3.92 1.64 1.96; O 3.70 1.74 3.09; C 0.88 4.43 1.97; O 0.89 4.42 3.13; C 5.17 5.55 1.94; O 5.19 5.33 3.08; C -2.15 8.56 1.74; O -1.96 9.00 2.81; C 6.75 1.03 2.11; O 6.75 1.02 3.26"}}, {"copies": 14, "per_nm²": 11.2, "each_further_copy_eV": {"rev-vdW-DF2": -0.19, "r²SCAN+rVV10": -0.26, "optB88-vdW": -0.19, "RPBE": 0.5, "range": "0.76 eV, 267% of their mean size (0.07 eV without RPBE)", "signs": "differ, but only by RPBE's"}, "mean_of_all_copies_eV": {"rev-vdW-DF2": -1.19, "r²SCAN+rVV10": -1.25, "optB88-vdW": -1.17, "RPBE": -0.66}, "in_rev-vdW-DF2": {"copies_by_their_bonds": {"C to 1 Mo": 8, "C to 1 Si": 6}, "bonds_to_the_slab_Å": {"C–Mo": "2.00 to 2.01", "C–Si": "1.89 to 1.91"}, "to_the_nearest_other_copy_Å": "2.39 to 2.83", "mean_bader_charge_e": -0.4, "work_function_eV": 5.58, "largest_move_of_a_slab_atom_Å": 0.3, "the_last_copy_is_bonded": "C to 1 Si", "the_last_copy's_wavenumbers_cm-1": "100 140 284 382 394 1980", "structure_Å": "C 1.75 2.19 2.03; O 1.77 2.35 3.17; C 8.86 2.64 1.95; O 9.05 2.45 3.08; C 3.89 0.35 1.79; O 3.70 -0.08 2.86; C -1.36 4.81 2.04; O -1.25 4.74 3.18; C 4.88 5.86 1.97; O 4.74 5.85 3.12; C 4.67 2.62 1.80; O 4.85 3.05 2.87; C -2.29 7.52 1.97; O -2.15 7.53 3.12; C 6.82 0.80 2.03; O 6.78 0.65 3.17; C 7.65 5.28 2.10; O 7.68 5.13 3.24; C 1.22 8.40 1.86; O 0.92 8.16 2.95; C 1.37 5.01 1.85; O 1.68 5.27 2.94; C 3.95 8.57 2.04; O 3.85 8.63 3.19; C -0.24 0.30 1.96; O -0.40 0.46 3.10; C 6.96 8.08 2.10; O 6.93 8.21 3.25"}}, {"copies": 15, "per_nm²": 12.0, "each_further_copy_eV": {"rev-vdW-DF2": 0.37, "r²SCAN+rVV10": 0.32, "optB88-vdW": 0.39, "RPBE": 1.27, "range": "0.95 eV, 162% of their mean size (0.07 eV without RPBE)", "signs": "agree"}, "mean_of_all_copies_eV": {"rev-vdW-DF2": -1.09, "r²SCAN+rVV10": -1.14, "optB88-vdW": -1.07, "RPBE": -0.53}, "in_rev-vdW-DF2": {"copies_by_their_bonds": {"C to 1 Mo": 8, "C to 1 Si": 7}, "bonds_to_the_slab_Å": {"C–Mo": "1.99 to 2.02", "C–Si": "1.89 to 1.94"}, "to_the_nearest_other_copy_Å": "2.45 to 2.86", "mean_bader_charge_e": -0.4, "work_function_eV": 5.6, "largest_move_of_a_slab_atom_Å": 0.33, "the_last_copy_is_bonded": "C to 1 Si", "the_last_copy's_wavenumbers_cm-1": "127 166 293 387 431 1963", "structure_Å": "C 6.83 8.01 2.10; O 6.67 8.11 3.23; C 6.20 3.32 2.06; O 6.21 3.17 3.20; C 7.78 5.50 2.12; O 7.95 5.48 3.26; C 1.31 5.66 1.77; O 1.52 6.11 2.83; C 11.63 0.28 1.93; O 11.40 0.39 3.06; C 1.23 9.03 1.91; O 0.96 9.06 3.03; C 4.72 0.99 1.87; O 4.98 0.73 2.97; C 0.62 3.31 1.82; O 0.53 2.85 2.89; C 8.86 2.53 1.93; O 9.01 2.30 3.05; C -1.48 4.98 2.02; O -1.39 5.00 3.17; C -2.22 7.74 1.95; O -2.03 7.88 3.08; C 2.34 -0.16 2.05; O 2.27 0.12 3.17; C 3.88 8.48 2.04; O 3.75 8.47 3.18; C 4.95 5.89 1.99; O 4.84 5.85 3.15; C 3.35 3.60 2.01; O 3.30 3.37 3.14"}}, {"copies": 17, "per_nm²": 13.6, "each_further_copy_eV": {"rev-vdW-DF2": 0.64, "r²SCAN+rVV10": 0.56, "optB88-vdW": 0.68, "RPBE": 1.62, "range": "1.06 eV, 121% of their mean size (0.12 eV without RPBE)", "signs": "agree"}, "mean_of_all_copies_eV": {"rev-vdW-DF2": -0.89, "r²SCAN+rVV10": -0.94, "optB88-vdW": -0.86, "RPBE": -0.27}, "in_rev-vdW-DF2": {"copies_by_their_bonds": {"C to 1 Si": 9, "C to 1 Mo": 8}, "bonds_to_the_slab_Å": {"C–Mo": "1.99 to 2.00", "C–Si": "1.89 to 1.94"}, "to_the_nearest_other_copy_Å": "2.41 to 2.69", "mean_bader_charge_e": -0.41, "work_function_eV": 5.62, "largest_move_of_a_slab_atom_Å": 0.28, "the_last_copy_is_bonded": "C to 1 Si", "the_last_copy's_wavenumbers_cm-1": "165 232 306 416 426 2000", "structure_Å": "C 0.51 4.82 1.90; O 0.30 4.98 3.03; C 8.47 2.68 1.93; O 8.41 2.56 3.08; C 7.94 5.37 2.03; O 8.16 5.27 3.15; C -2.13 7.19 1.92; O -1.88 7.07 3.04; C 1.71 2.03 2.05; O 1.60 2.07 3.20; C 1.55 7.71 1.75; O 1.53 7.28 2.84; C 6.01 3.49 2.01; O 5.93 3.51 3.15; C 11.88 0.03 1.98; O 11.82 0.04 3.14; C -0.56 9.42 1.97; O -0.46 9.44 3.12; C 7.02 7.89 2.08; O 6.95 7.86 3.23; C 3.16 4.18 2.04; O 3.09 4.37 3.17; C 5.12 5.99 1.98; O 5.10 6.01 3.14; C 2.03 10.08 1.76; O 2.15 10.46 2.86; C -3.39 9.84 2.07; O -3.22 9.81 3.20; C 4.36 1.50 1.99; O 4.39 1.49 3.15; C 4.13 8.44 1.98; O 4.07 8.44 3.13; C -1.02 2.60 2.00; O -1.02 2.66 3.15"}}, {"copies": 21, "per_nm²": 16.8, "each_further_copy_eV": {"rev-vdW-DF2": 0.94, "r²SCAN+rVV10": 0.85, "optB88-vdW": 1.0, "RPBE": 2.05, "range": "1.20 eV, 99% of their mean size (0.15 eV without RPBE)", "signs": "agree"}, "mean_of_all_copies_eV": {"rev-vdW-DF2": -0.54, "r²SCAN+rVV10": -0.6, "optB88-vdW": -0.51, "RPBE": 0.17}, "in_rev-vdW-DF2": {"copies_by_their_bonds": {"C to 1 Si": 14, "C to 1 Mo": 7}, "bonds_to_the_slab_Å": {"C–Mo": "1.99", "C–Si": "1.91"}, "to_the_nearest_other_copy_Å": "2.56 to 2.59", "mean_bader_charge_e": -0.43, "work_function_eV": 5.77, "largest_move_of_a_slab_atom_Å": 0.08, "the_last_copy_is_bonded": "C to 1 Si", "the_last_copy's_wavenumbers_cm-1": "264 264 279 400 439 1984", "structure_Å": "C -3.46 9.93 1.96; O -3.40 9.92 3.11; C 0.00 0.00 1.95; O 0.00 0.00 3.11; C 4.26 8.44 1.96; O 4.33 8.43 3.11; C 5.15 5.95 1.95; O 5.16 5.95 3.11; C -0.82 9.42 1.96; O -0.88 9.43 3.11; C -1.68 4.96 1.96; O -1.74 4.97 3.11; C 9.48 0.49 1.96; O 9.42 0.50 3.11; C 2.61 6.44 1.96; O 2.55 6.45 3.11; C 6.05 3.47 1.96; O 5.98 3.48 3.11; C 1.75 1.98 1.96; O 1.69 1.99 3.11; C -0.03 6.95 1.96; O 0.03 6.94 3.11; C 4.29 1.49 1.95; O 4.30 1.49 3.11; C 8.59 2.98 1.95; O 8.59 2.98 3.11; C 1.72 8.93 1.95; O 1.72 8.93 3.11; C 3.40 3.97 1.96; O 3.47 3.96 3.11; C -0.89 2.49 1.96; O -0.83 2.47 3.11; C 0.86 4.46 1.95; O 0.86 4.46 3.11; C 6.83 1.00 1.96; O 6.90 0.99 3.11; C 6.91 7.93 1.96; O 6.84 7.94 3.11; C -2.57 7.44 1.95; O -2.57 7.44 3.11; C 7.69 5.46 1.96; O 7.76 5.45 3.10"}}], "denser_layers": "The search stopped once further copies bound over 3.5 eV more weakly than a lone one on PET-MAD. Beyond 14 in the cell further copies are unbound against CO(g) in every method, so those rows are forced packings. A real layer may saturate well before that.", "whether_the_methods_agree_on_further_copies": {"margin_eV": 0.05, "on_each_member's_sign": {"agree": 7, "disagree": 2}, "on_each_pair's_order": {"agree": 34, "disagree": 0, "too_close_to_tell": 2}}, "run_times": ["a search for a fragment's layers with the learned potential PET-MAD (126 atoms): 4,097 s on 16 vCPUs (Intel Xeon).", "anneals by molecular dynamics, and relaxations with a learned potential, and not DFT, 9 runs (86 to 126 atoms): 77 to 159 s each on one shared H100.", "relaxations with a learned potential, and not DFT, 9 runs (86 to 126 atoms): 1 to 2 s each on one shared H100.", "rev-vdW-DF2 relaxation of a slab in our DFT code, 29 runs (84 to 126 atoms): 23 to 901 s each on 16 vCPUs (AMD EPYC, Intel Xeon).", "rev-vdW-DF2 single point on a slab in our DFT code, with a search for lower electronic states, 11 runs (84 to 126 atoms): 35 to 1,103 s each on 16 vCPUs (AMD EPYC, Intel Xeon).", "r²SCAN+rVV10 single point on a slab in our DFT code, with a search for lower electronic states, 10 runs (84 to 126 atoms): 116 to 474 s each on 16 vCPUs (AMD EPYC, Intel Xeon).", "optB88-vdW single point on a slab in our DFT code, with a search for lower electronic states, 10 runs (84 to 126 atoms): 39 to 131 s each on 16 vCPUs (AMD EPYC, Intel Xeon).", "RPBE single point on a slab in our DFT code, with a search for lower electronic states, 10 runs (84 to 126 atoms): 31 to 136 s each on 16 vCPUs (AMD EPYC, Intel Xeon).", "rev-vdW-DF2 force constants of an adsorbate by finite differences in our DFT code, 9 runs (86 to 126 atoms): 168 to 340 s each on 16 vCPUs (AMD EPYC, Intel Xeon)."]}